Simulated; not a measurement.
{"formula": "Sc3Ru2PdIn3", "space_group": "P-62m", "property": "Bader charges", "method": {"name": "r²SCAN, with Bader's analysis of the density", "program": "our DFT code", "known_error": "In our tests on over 100 crystals, our DFT code's and VASP's mean charges of an element differed by 0.01 e in the median, and by about 0.3 e at most, in perchlorates, where our DFT code's match a calculation with all the electrons."}, "notes": ["A Bader charge is not an oxidation state: in a salt it's usually smaller, and in an alloy it also counts how the atoms share the space.", "Our own script averages the atoms' charges, and gives any maximum of the density on a bond between two like atoms of a non-metal or metalloid to those atoms.", "Electrons between the atoms, as in an electride, count as an atom's unless the density has a maximum there."], "values": {"mean_charges_e": {"Sc": 1.53, "Ru": -1.58, "Pd": -1.13, "In": -0.1}, "mean_basin_volumes_Å3": {"Sc": 11.4, "Ru": 25.6, "Pd": 21.3, "In": 21.1}}, "structure": {"cell": {"a": 7.604, "c": 3.398}, "sites": [["Sc", "3f", 0.3995, 0, 0], ["Ru", "2d", "1/3", "2/3", 0.5], ["Pd", "1a", 0, 0, 0], ["In", "3g", 0.7229, 0, 0.5]], "relaxed_in": "r²SCAN", "starting_structure": "a calculated one from the Alexandria database"}, "ground_state": {"method": "r²SCAN", "program": "our DFT code", "energy_above_hull_meV_per_atom": 72, "magnetic_order": "none"}, "run_times": {"this_property": ["Our DFT code, r²SCAN single point with Bader charges (9 atoms, 735 k-points): 47 s on 4 vCPUs (Intel Xeon)."]}}